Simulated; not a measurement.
{"material": "amorphous SiO₂/largely crystalline HfO₂ with an oxide layer of 75% La and 25% Ga", "family": "dipole layers between amorphous silica and largely crystalline hafnia", "design": {"dopant": "La", "codopant": "Ga", "share": 25}, "added_cations_1e14_per_cm2": {"Ga": 1.81, "La": 5.44}, "method": "Learned potentials made this structure. NEP89 quenched the two films, and PET-MAD relaxed them, and then, with every mass set to 25 u, melted the middle of the stack at 5000 K, held it at 3200 K for 4.5 ps, cooled it to 1400 K in 9 ps and then to 100 K, and relaxed it. r²SCAN at 500 eV (PAW, Γ point, dipole correction) then relaxed it for up to 12 steps, towards 0.12 eV/Å. Atoms tagged 0 stayed where the potentials put them, and those tagged 2 moved as one body. The undoped stacks' and crystalline oxides' values were calculated beforehand in the DFT code, with the same PAW files. A threshold shift is the vacuum step of a blank, which is the same stack with a layer of HfO₂, less this stack's.", "check_against_measurements": "This method missed its check: for six elements, differences between mean shifts were 0.32 V off, where 0.25 was allowed and predicting no change gives 0.44. That supports a large change's direction, and not its size. The other quantities are unchecked. No measured shift was compared for Ga.", "limits": "There is no silicon channel, gate metal or fixed charge, and the layer was put at the interface by hand. The potentials have no explicit long-range electrostatics. PET-MAD's energies favour large dipoles more than r²SCAN's do, so it probably exaggerates differences between layers. The slab's free faces can set its gap. The melt's height is fixed by an assumed volume for each oxide, which the added thickness mostly repeats.", "note": "This is one small glass. Its step scatters from glass to glass by 0.6 to 1.2 V, depending on the layer, so only the mean of many is a prediction. A state's shares are as the DFT code divides it among the atoms, and another division would give other shares.", "zero_of_the_shifts": "The blank only adds HfO₂ to HfO₂, which should shift nothing, yet its vacuum step lies 0.26 ± 0.05 V from that of the stack with no layer, for an unknown cause. So the zero of these shifts is unsure by about that much, and those from the blank were mostly more negative than the measured ones.", "threshold_shift_of_all_cells_V": {"mean": -0.557, "standard_error": 0.062, "cells": 128, "mean_from_the_stack_with_no_layer": -0.292}, "r2SCAN": {"vacuum_step_hafnia_less_silica_eV": -0.182, "slab_gap_eV": 4.086, "highest_filled_state_shares": {"O": 0.93, "Si": 0.0, "Hf": 0.03, "Ga": 0.0, "La": 0.04}, "lowest_empty_state_shares": {"O": 0.57, "Si": 0.06, "Hf": 0.13, "Ga": 0.03, "La": 0.21}, "threshold_shift_V": -0.365, "largest_force_left_eV_per_angstrom": 0.081, "dopants": {"Ga": {"effective_coordination_number": 3.91, "oxygen_bond_angstrom": 1.848, "share_of_its_oxygens_on_Si": 0.0, "share_of_its_oxygens_on_Hf": 0.75}, "La": {"effective_coordination_number": 4.79, "oxygen_bond_angstrom": 2.384, "share_of_its_oxygens_on_Si": 0.41, "share_of_its_oxygens_on_Hf": 0.59}}, "Si_O_Si_bridges": 44, "oxygens_on_one_Si": 8, "O_O_bonds": 0}, "structure_from_the_learned_potentials": {"cell_angstrom": [10.5, 10.5, 29.0], "elements": "O O Si Si O O O O O Si O O O Si Si Si O O Si O Si O O Si O Si O Si O O O O O O O Si Si O Si O Si Si Si O O O Si Si O Si O O O O Si O O Si O O O O O O Si O O O O O Si O Hf O O O O Hf Hf Hf O O O O O Hf O Hf O Hf O O O O Hf Hf O O Hf O O O Hf Hf Hf O O O O Hf O O Hf O O Hf Hf O O O O O O O O Hf O Hf O O O O Hf O O O Hf Hf O Hf O O Hf O O O O Ga La O La La La O O La O O O O La O Ga O", "tags": "01011100010100111110101100111011011000000010000101000001101110110101001122121222111121212111222212121112122211222112112212211112111212212221121211111111111111111111", "positions_angstrom": [[4.548, 9.423, 6.082], [9.824, 3.412, 9.207], [1.286, 8.733, 8.692], [0.687, 2.579, 9.505], [2.296, 1.381, 16.14], [4.696, 8.576, 13.453], [8.358, 1.677, 8.253], [8.595, 7.397, 7.546], [8.01, 4.345, 7.358], [4.399, 6.355, 10.076], [7.079, 8.586, 5.593], [0.803, 1.519, 10.755], [4.397, 6.359, 8.47], [4.321, 5.8, 6.973], [8.551, 8.576, 11.513], [5.598, 7.942, 12.309], [8.82, 8.554, 9.891], [9.212, 7.15, 12.052], [9.304, 5.712, 11.296], [0.946, 1.65, 8.235], [9.357, 7.335, 8.956], [2.76, 8.645, 8.004], [5.884, 1.254, 9.472], [4.127, 3.196, 12.282], [8.089, 6.135, 5.367], [7.242, 4.876, 6.013], [9.212, 9.831, 12.2], [4.322, 1.728, 9.58], [6.959, 8.656, 11.827], [6.336, 0.711, 5.111], [5.633, 5.358, 10.506], [2.85, 6.007, 10.548], [6.229, 2.314, 7.15], [4.707, 7.704, 10.926], [3.892, 2.001, 13.263], [0.662, 1.818, 6.624], [0.393, 9.435, 6.017], [3.767, 2.085, 8.085], [6.037, 2.273, 5.552], [2.039, 2.406, 6.048], [8.977, 3.139, 7.822], [6.831, 1.205, 8.151], [1.935, 0.238, 10.933], [0.237, 0.528, 5.718], [6.647, 10.227, 7.53], [4.456, 2.57, 5.412], [3.451, 2.866, 6.667], [10.228, 4.434, 15.076], [1.895, 8.942, 5.575], [1.905, 4.763, 11.005], [9.952, 2.892, 6.539], [6.951, 3.549, 5.041], [3.434, 4.455, 6.949], [9.718, 8.455, 5.424], [8.378, 7.651, 5.959], [4.313, 2.906, 10.681], [1.813, 3.699, 9.794], [3.227, 8.516, 6.43], [9.945, 2.924, 14.41], [0.36, 5.147, 11.426], [3.338, 0.6, 10.215], [3.613, 6.975, 6.103], [3.606, 5.832, 15.362], [8.014, 4.807, 11.834], [6.135, 9.835, 6.032], [8.981, 5.959, 9.725], [0.512, 7.299, 8.868], [0.561, 5.456, 14.17], [0.296, 9.447, 7.63], [5.799, 5.492, 6.407], [6.394, 5.112, 11.926], [1.351, 9.47, 10.11], [1.578, 0.144, 22.429], [5.413, 8.898, 21.95], [6.809, 7.297, 20.331], [0.21, 0.148, 23.902], [1.171, 7.131, 20.28], [9.415, 1.893, 23.53], [1.578, 7.144, 22.428], [9.415, 8.892, 23.532], [1.269, 3.508, 20.35], [6.646, 2.004, 18.212], [10.378, 0.189, 15.181], [7.141, 7.537, 16.224], [5.458, 7.147, 23.908], [6.264, 9.312, 16.66], [8.27, 0.143, 23.958], [7.993, 3.624, 18.44], [2.69, 1.894, 22.146], [0.643, 5.253, 19.664], [10.32, 7.542, 16.254], [0.922, 9.767, 17.691], [0.211, 7.146, 23.903], [8.27, 3.644, 23.956], [4.162, 8.892, 23.533], [6.827, 7.144, 22.434], [6.382, 0.396, 15.418], [0.163, 5.4, 21.945], [2.766, 0.39, 18.143], [7.938, 1.894, 22.146], [6.614, 0.114, 20.343], [1.442, 0.224, 20.304], [8.871, 6.653, 17.188], [1.578, 3.644, 22.429], [7.797, 9.171, 19.443], [8.269, 7.143, 23.959], [5.458, 0.146, 23.907], [7.939, 5.395, 22.145], [9.333, 7.887, 18.892], [10.478, 1.708, 19.937], [7.941, 8.893, 22.146], [5.459, 3.646, 23.908], [4.162, 5.393, 23.534], [0.945, 1.865, 18.208], [7.193, 5.476, 18.086], [4.163, 1.892, 23.535], [0.192, 1.873, 16.346], [5.774, 8.665, 18.524], [0.164, 8.898, 21.946], [5.412, 5.398, 21.951], [4.091, 6.883, 19.885], [0.21, 3.645, 23.901], [3.018, 3.645, 23.956], [5.924, 3.334, 15.899], [1.961, 5.344, 18.213], [5.402, 1.796, 19.738], [0.762, 3.832, 16.23], [6.827, 0.143, 22.435], [2.728, 8.912, 19.047], [6.316, 3.764, 20.091], [8.727, 2.391, 16.882], [3.018, 0.143, 23.957], [4.552, 8.819, 20.072], [0.163, 1.899, 21.944], [2.691, 8.894, 22.142], [3.862, 2.232, 18.444], [9.414, 5.394, 23.531], [6.826, 3.644, 22.434], [5.412, 1.899, 21.95], [5.7, 5.718, 19.574], [7.816, 9.922, 17.628], [3.017, 7.144, 23.956], [0.551, 8.977, 19.608], [2.69, 5.394, 22.144], [9.641, 5.106, 18.383], [2.765, 4.203, 12.293], [9.439, 10.383, 19.848], [0.577, 9.153, 15.972], [6.019, 5.471, 15.604], [4.708, 5.458, 17.78], [3.097, 7.156, 17.544], [2.3, 6.779, 13.837], [3.648, 0.087, 14.525], [4.147, 9.909, 16.853], [8.872, 5.135, 15.707], [10.211, 1.048, 13.045], [4.075, 0.269, 19.83], [1.876, 0.012, 12.508], [5.532, 3.977, 12.707], [6.117, 6.437, 12.858], [3.125, 3.717, 16.877], [9.017, 3.029, 19.929], [6.914, 1.867, 16.339], [2.147, 8.639, 15.129]]}, "structure_after_r2SCAN": {"cell_angstrom": [10.5, 10.5, 29.0], "elements": "O O Si Si O O O O O Si O O O Si Si Si O O Si O Si O O Si O Si O Si O O O O O O O Si Si O Si O Si Si Si O O O Si Si O Si O O O O Si O O Si O O O O O O Si O O O O O Si O Hf O O O O Hf Hf Hf O O O O O Hf O Hf O Hf O O O O Hf Hf O O Hf O O O Hf Hf Hf O O O O Hf O O Hf O O Hf Hf O O O O O O O O Hf O Hf O O O O Hf O O O Hf Hf O Hf O O Hf O O O O Ga La O La La La O O La O O O O La O Ga O", "tags": "01011100010100111110101100111011011000000010000101000001101110110101001122121222111121212111222212121112122211222112112212211112111212212221121211111111111111111111", "positions_angstrom": [[4.548, 9.423, 6.082], [9.83, 3.415, 9.196], [1.286, 8.733, 8.692], [0.704, 2.598, 9.504], [2.629, 1.556, 16.144], [4.783, 8.685, 13.378], [8.358, 1.677, 8.253], [8.595, 7.397, 7.546], [8.01, 4.345, 7.358], [4.41, 6.39, 10.073], [7.079, 8.586, 5.593], [0.832, 1.538, 10.747], [4.397, 6.359, 8.47], [4.321, 5.8, 6.973], [8.605, 8.656, 11.474], [5.659, 8.032, 12.228], [8.865, 8.612, 9.85], [9.211, 7.213, 12.019], [9.313, 5.765, 11.294], [0.946, 1.65, 8.235], [9.361, 7.354, 8.957], [2.76, 8.645, 8.004], [5.89, 1.257, 9.467], [4.163, 3.24, 12.229], [8.089, 6.135, 5.367], [7.242, 4.876, 6.013], [9.28, 9.901, 12.159], [4.332, 1.743, 9.58], [7.001, 8.754, 11.724], [6.336, 0.711, 5.111], [5.672, 5.419, 10.468], [2.871, 6.034, 10.562], [6.229, 2.314, 7.15], [4.72, 7.757, 10.885], [3.997, 2.015, 13.179], [0.662, 1.818, 6.624], [0.393, 9.435, 6.017], [3.767, 2.085, 8.085], [6.037, 2.273, 5.552], [2.039, 2.406, 6.048], [8.977, 3.139, 7.822], [6.831, 1.205, 8.151], [1.954, 0.249, 10.94], [0.237, 0.528, 5.718], [6.647, 10.227, 7.53], [4.456, 2.57, 5.412], [3.451, 2.866, 6.667], [10.533, 4.626, 14.982], [1.895, 8.942, 5.575], [1.904, 4.795, 11.011], [9.952, 2.892, 6.539], [6.951, 3.549, 5.041], [3.434, 4.455, 6.949], [9.718, 8.455, 5.424], [8.378, 7.651, 5.959], [4.348, 2.967, 10.622], [1.81, 3.739, 9.779], [3.227, 8.516, 6.43], [10.22, 3.125, 14.313], [0.349, 5.166, 11.391], [3.354, 0.621, 10.213], [3.613, 6.975, 6.103], [3.918, 6.02, 15.362], [8.026, 4.856, 11.829], [6.135, 9.835, 6.032], [8.959, 5.99, 9.723], [0.512, 7.299, 8.868], [0.828, 5.662, 14.058], [0.296, 9.447, 7.63], [5.799, 5.492, 6.407], [6.414, 5.18, 11.897], [1.373, 9.482, 10.102], [2.022, 0.321, 22.395], [5.857, 9.075, 21.916], [7.269, 7.44, 20.291], [0.653, 0.325, 23.868], [1.554, 7.287, 20.243], [9.859, 2.071, 23.496], [2.021, 7.321, 22.394], [9.859, 9.069, 23.498], [1.664, 3.691, 20.31], [6.988, 2.177, 18.175], [10.685, 0.378, 15.209], [7.442, 7.723, 16.214], [5.902, 7.324, 23.874], [6.622, 9.506, 16.684], [8.714, 0.321, 23.924], [8.362, 3.808, 18.42], [3.134, 2.071, 22.112], [0.978, 5.418, 19.639], [10.55, 7.758, 16.132], [1.312, 9.882, 17.695], [0.654, 7.324, 23.869], [8.713, 3.822, 23.923], [4.606, 9.07, 23.499], [7.27, 7.321, 22.4], [6.702, 0.576, 15.41], [0.606, 5.577, 21.911], [3.12, 0.583, 18.187], [8.382, 2.071, 22.112], [7.04, 0.316, 20.314], [1.849, 0.422, 20.25], [9.194, 6.831, 17.143], [2.021, 3.821, 22.395], [8.191, 9.337, 19.438], [8.713, 7.32, 23.925], [5.902, 0.323, 23.873], [8.382, 5.572, 22.111], [9.728, 8.065, 18.845], [10.844, 1.879, 19.926], [8.384, 9.07, 22.112], [5.902, 3.823, 23.874], [4.606, 5.571, 23.5], [1.256, 2.031, 18.17], [7.526, 5.639, 18.008], [4.607, 2.07, 23.501], [0.542, 2.093, 16.317], [6.144, 8.842, 18.546], [0.607, 9.076, 21.912], [5.856, 5.576, 21.917], [4.499, 7.058, 19.915], [0.653, 3.822, 23.867], [3.461, 3.822, 23.923], [6.168, 3.492, 15.864], [2.27, 5.539, 18.168], [5.786, 1.975, 19.725], [1.092, 4.029, 16.124], [7.271, 0.32, 22.401], [3.108, 9.087, 19.083], [6.729, 3.949, 20.049], [9.054, 2.593, 16.834], [3.462, 0.321, 23.923], [4.907, 9.0, 20.086], [0.606, 2.076, 21.91], [3.135, 9.072, 22.108], [4.205, 2.412, 18.465], [9.858, 5.571, 23.497], [7.27, 3.822, 22.4], [5.855, 2.076, 21.916], [6.093, 5.908, 19.55], [8.188, 10.099, 17.623], [3.461, 7.321, 23.922], [0.927, 9.133, 19.61], [3.134, 5.572, 22.11], [9.973, 5.292, 18.348], [2.776, 4.188, 12.26], [9.829, 10.543, 19.862], [0.868, 9.338, 15.994], [6.33, 5.654, 15.626], [5.044, 5.644, 17.771], [3.436, 7.359, 17.551], [2.616, 6.98, 13.842], [3.909, 0.207, 14.584], [4.502, 10.096, 16.884], [9.197, 5.322, 15.662], [10.285, 1.121, 13.088], [4.477, 0.45, 19.834], [1.916, 0.031, 12.509], [5.54, 4.056, 12.658], [6.164, 6.533, 12.79], [3.472, 3.902, 16.891], [9.41, 3.221, 19.897], [7.221, 2.07, 16.312], [2.456, 8.805, 15.194]]}, "run_times": ["melt and quench of 2 cells with the learned potential PET-MAD, 64 runs (164 atoms): 2,234 to 7,259 s each on 4 vCPUs (AMD EPYC, Intel Xeon).", "r²SCAN relaxation, 128 runs (164 atoms): 120 to 1,363 s each on 16 vCPUs (AMD EPYC, Intel Xeon).", "HSE06 single point, 4 runs (164 atoms): 431 to 812 s each on 16 vCPUs (AMD EPYC, Intel Xeon)."]}